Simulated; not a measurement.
{"formula": "U4C2N", "space_group": "R-3m", "property": "electric field gradients and quadrupole couplings", "method": {"name": "r²SCAN", "program": "dft", "known_error": "In our tests on 74 crystals, none a known magnet or with a U, 83 quadrupole couplings lay typically 10% from the measured ones, but small ones can be far off, and in four salts with nearly degenerate d orbitals Fe's Mössbauer splittings were mostly 1.6 to 3 times too large."}, "notes": ["The gradients are for atoms at rest. Vzz is the tensor's principal value of largest size. A coupling is the size of eQVzz/h, for the isotope's tabulated quadrupole moment Q (Stone, IAEA, INDC(NDS)-0833, 2021). A site's number counts its element's sites in the structure's order.", "Spin–orbit coupling is left out, which can move the gradients at and beside U. In our tests it moved some heavy elements' by next to nothing, and Bi's in Bi₂Se₃ by over half.", "The gradients are those of the magnetic state, whose order, uneven filling of the orbitals or slight distortion can give a site a gradient or an asymmetry that the structure's symmetry forbids. Where it makes a site's atoms differ, the largest is given. An NQR line leaves out the hyperfine field of that order, which would split it.", "The remaining notes are on the crystal's structure and ground state.", "A partly filled 5f shell has several states in r²SCAN, and a calculation can end in one that is up to 0.1 eV per atom above the lowest, with another gap and another ranking of the magnetic orders. In our tests, r²SCAN's volumes for metals with moments on uranium ran from 4% too small to 7% too large.", "DFT can miss strong correlation in the 5f bands of uranium, so the real states at the Fermi level may be quite different.", "r²SCAN can give a metal moments that are too large, or that the real one lacks, and can choose the wrong order."], "caution": "Some of these results are doubtful; see the notes after them.", "values": {"sites": {"U1": {"Vzz_1e21_V_per_m2": null}, "U2": {"Vzz_1e21_V_per_m2": null}, "C": {"Vzz_1e21_V_per_m2": -0.47, "asymmetry": 0.0}, "N": {"Vzz_1e21_V_per_m2": -0.44, "asymmetry": 0.0, "Vzz_axis": "along c", "isotope": "14N", "quadrupole_coupling_size_MHz": 0.217, "highest_NQR_line_MHz": 0.163}}}, "structure": {"cell": {"a": 3.475, "c": 31.436}, "sites": [["U", "6c", 0, 0, 0.1406], ["U", "6c", 0, 0, 0.2872], ["C", "6c", 0, 0, 0.4274], ["N", "3a", 0, 0, 0]], "relaxed_in": "r²SCAN", "starting_structure": "a calculated one from the Alexandria database"}, "ground_state": {"method": "r²SCAN", "program": "dft", "energy_above_hull_meV_per_atom": 11, "magnetic_order": "antiferromagnetic"}, "notes_on_the_results": {"notes": ["In 10²¹ V/m², Vzz comes out as +0.29 (asymmetry 0.00) at U1 and +5.87 (asymmetry 0.00) at U2. That isn't given as a value, since the f shell may be partly filled, and this calculation can't be relied on for which of its orbitals are filled.", "By Löwdin's projections, N's p orbital along the axis of Vzz holds 1.32 electrons, and the two across it 1.31 each on average. These counts move charge from anions to cations, so they compare only between sites with like neighbours, and to about 0.03 electron. In our tests an imbalance of under 0.2 electron followed the gradient poorly.", "At C, a coarser mesh of k-points may change the gradient by up to a quarter, or by 0.04 × 10²¹ V/m² where it is small.", "The remaining notes are on the crystal's structure and ground state.", "The ground state's moments on uranium are the spins alone, without the orbital moments that spin–orbit coupling brings. The real moments on uranium, and their order, may be quite different, and in many such metals they vanish."]}, "run_times": {"this_property": ["r²SCAN single point with electric field gradients, 2 runs (7 atoms, spin-polarised): 2.1 min (2,000 k-points) and 6.3 min (4,563 k-points) on 16 vCPUs (Intel Xeon).", "r²SCAN single point (7 atoms, 784 k-points, spin-polarised): 5.2 min on 4 vCPUs (Intel Xeon).", "Together these used 2.6 vCPU-hours."]}}